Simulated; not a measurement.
{"formula": "KAlO2", "space_group": "Pbca", "property": "electric field gradients and quadrupole couplings", "method": {"name": "r²SCAN", "program": "dft", "known_error": "In our tests on 74 crystals, 83 quadrupole couplings of various elements lay typically 10% from the measured ones, and within 25% four times in five, though small ones can be far off."}, "notes": ["The gradients are for atoms at rest. Vzz is the tensor's principal value of largest size. A coupling is the size of eQVzz/h, for the isotope's tabulated quadrupole moment Q (Stone, IAEA, INDC(NDS)-0833, 2021). A site's number counts its element's sites in the structure's order.", "The remaining notes are on the crystal's structure and ground state.", "The gap in r²SCAN is typically 20 to 30% too narrow, by our tests."], "caution": "Some of these results are doubtful; see the notes after them.", "structure": {"cell": {"a": 5.418, "b": 10.884, "c": 15.468}, "sites": [["K", "8c", 0.2018, 0.2386, 0.1851], ["K", "8c", 0.246, 0.0101, 0.562], ["Al", "8c", 0.2179, 0.2378, 0.4364], ["Al", "8c", 0.2437, 0.0076, 0.8115], ["O", "8c", 0.0508, 0.5162, 0.2216], ["O", "8c", 0.073, 0.7132, 0.0163], ["O", "8c", 0.1747, 0.5968, 0.3949], ["O", "8c", 0.1965, 0.1576, 0.8504]], "relaxed_in": "r²SCAN", "starting_structure": "a measured one from the Crystallography Open Database"}, "values": {"sites": {"K1": {"Vzz_1e21_V_per_m2": 1.27, "asymmetry": 0.9, "isotope": "39K", "quadrupole_coupling_size_MHz": 1.85, "highest_NQR_line_MHz": 1.04}, "K2": {"Vzz_1e21_V_per_m2": -1.67, "asymmetry": 0.19, "isotope": "39K", "quadrupole_coupling_size_MHz": 2.44, "highest_NQR_line_MHz": 1.23}, "Al1": {"Vzz_1e21_V_per_m2": -0.31, "asymmetry": 0.82, "Vzz_axis": "at 23° to its shortest bond (to O)", "isotope": "27Al", "quadrupole_coupling_size_MHz": 1.1, "highest_NQR_line_MHz": 0.3}, "Al2": {"Vzz_1e21_V_per_m2": 0.26, "asymmetry": 0.23, "Vzz_axis": "at 54° to its shortest bond (to O)", "isotope": "27Al", "quadrupole_coupling_size_MHz": 0.924, "highest_NQR_line_MHz": 0.274}, "O1": {"Vzz_1e21_V_per_m2": 2.99, "asymmetry": 0.22, "isotope": "17O", "quadrupole_coupling_size_MHz": 1.85, "highest_NQR_line_MHz": 0.549}, "O2": {"Vzz_1e21_V_per_m2": 3.24, "asymmetry": 0.24, "isotope": "17O", "quadrupole_coupling_size_MHz": 2.0, "highest_NQR_line_MHz": 0.594}, "O3": {"Vzz_1e21_V_per_m2": 3.22, "asymmetry": 0.04, "isotope": "17O", "quadrupole_coupling_size_MHz": 1.99, "highest_NQR_line_MHz": 0.598}, "O4": {"Vzz_1e21_V_per_m2": 3.0, "asymmetry": 0.2, "isotope": "17O", "quadrupole_coupling_size_MHz": 1.86, "highest_NQR_line_MHz": 0.553}}}, "ground_state": {"method": "r²SCAN", "program": "dft", "energy_above_hull_meV_per_atom": 0, "magnetic_order": "none"}, "notes_on_the_results": {"notes": ["By Löwdin's projections, Al1's p orbital along the axis of Vzz holds 0.45 electrons, and the two across it 0.44 each on average; Al2's p orbital along the axis of Vzz holds 0.45 electrons, and the two across it 0.44 each on average. These counts move charge from anions to cations, so they compare only between sites with like neighbours, and to about 0.03 electron. In our tests an imbalance of under 0.2 electron followed the gradient poorly.", "Where the asymmetry is near 1, Vzz's sign and axis say little."]}, "run_times": {"this_property": ["r²SCAN single point with electric field gradients (64 atoms, 48 k-points): 25 s on 16 vCPUs (AMD EPYC).", "r²SCAN single point (64 atoms, 48 k-points): 49 s on 16 vCPUs (AMD EPYC).", "Together these used 20 vCPU-minutes."]}}